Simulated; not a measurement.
{"film": "amorphous In–Ga oxide (In:Ga = 2:1)", "defect": "one H in an oxygen vacancy", "series": "Single H atoms in oxygen vacancies in amorphous In–Ga oxide (In:Ga = 2:1), from site to site", "method": "Plane-wave PAW DFT in our DFT code, at the one k-point (¼, ¼, ¼) and at the film's own fixed lattice. r²SCAN found the structures, with the middle of a smooth cutoff at 330 eV in the searches and then at 540 eV. HSE06, DD-PBE0 and HISS are single points at those structures, at 510 eV. DD-PBE0 has 1/ε∞ = 0.259 of exact exchange, by the film's calculated ε∞, and HISS is a double range-separated hybrid. An even number of electrons was relaxed without spin, and then tested for a lower magnetic state in r²SCAN, but in the hybrids only at saddles with a narrow gap. \"HSE06, relaxed\" is no single point, but has each structure converged again in HSE06. At each charge DFT relaxed starting structures about the site, and for a full shell that stayed there a learned potential proposed more. The lowest form at the site was taken, which needn't be the lowest in the cell. Where hops were searched, it then settled, step by step, into any lower minimum that it reaches with its electrons kept, either over less than 0.2 eV or, if that minimum is no hop away, by a way no higher than its lowest hop. Values are for the settled form unless they say otherwise. Only forms with the H on metal were searched, and a hydroxyl beside trapped electrons may lie lower. Further electrons count as the defect's if a metal within 4.2 Å of the H has a good share of them, so their trap may be a new bond beside it. Some starts at −1 moved metals or an O by 1 to 3 Å to make room for one, and how fast such a form arises is unknown. The learned potential followed up only the first round of those starts, and only where that gave a new or lower form. A formation energy has the Fermi level at the conduction edge, counts O from ½O₂ and H from ½H₂ at rest, and has Kumagai and Oba's correction for a charge's images. A level (q/q′) is the Fermi level at which those charges tie. Levels are counted from the same method's conduction edge in the perfect cell, with its atoms at rest, so a negative one is in the gap and a positive one in the band. That edge is at Γ, from a 2×2×2 mesh. Electrons that spread over more than a quarter of the atoms are the band's, and give no value. Atoms' shares and charges, lengths and harmonic wavenumbers are r²SCAN's. A free energy adds the ideal gas and three modes for each atom that comes or goes, and no other change in the film's vibrations or edges. To see whether the glass itself had relaxed, each full shell's form was undone, with any missing O put back in the best of up to 25 holes. A form one hop away wasn't, and may include such a gain. It's the end of one of the lowest few hops, and others may end lower. In, Ga and Zn count as bonded to O within 2.65, 2.35 and 2.5 Å, and to H within 2.45, 2.2 and 2.25. A bond to O is broken or made if it passes that by 0.15 Å on both sides. Coordinates are in Å from the O, the vacant site, the H or the middle of two H.", "film's_making": "The film is modelled by 8 cubic, periodic and stoichiometric cells of 180 atoms, with no surface and no hydrogen of their own. A learned potential cooled each from a melt, at 10 K/ps from 1,900 to 700 K, at no pressure. r²SCAN relaxed the cells to zero pressure, though a cube keeps a shear stress of about 1 GPa, and aged them: it put a vacancy (neutral, and +2) or a proton at each O, or a hydride beside each metal atom, relaxed, undid that and relaxed again, and kept any form that was over 0.04 eV lower with no O–O or metal–metal bond. A wider search can still find lower ones. A sputtered or ALD film isn't made so, and its structure may differ.", "known_errors": "At 34 sites r²SCAN's search was repeated with twice the effort and another seed. Of their 60 forms, 49 kept their energy within 0.05 eV. Seven came out lower, by up to 0.4 eV (about 30% of r²SCAN's gap), and four higher, by up to 0.75. Forms in five compositions were relaxed again in cells eight times as large, in r²SCAN at the lower cutoff and with no new search. Some bare vacancies then gave their electrons to the band, and fell by 0.4 to 1.5 eV (30% of r²SCAN's gap or more), so the small cell can hold forms that a film wouldn't. They were all three neutral ones whose filled level lay within 0.3 eV of the conduction edge, three of 13 from there to 0.7, and seven of nine at +1 within 0.6, but none of 13 deeper forms. With electrons kept at the defect, 39 levels moved by 0.05 eV (root mean square; 4% of that gap), and 81 formation energies by 0.06, but 20 others, in which more than five atoms move over 0.5 Å, by 0.18 (15%). At the same structures, 16 r²SCAN levels differed in VASP by 0.04 eV, and 40 formation energies by 0.07 (root mean squares; 3 and 5% of the gap). From each method's conduction edge, 29 levels lay on average 0.57 eV higher in r²SCAN than in the RPA with G₀W₀'s edge, and 0.40 higher in HSE06 (19 and 14% of G₀W₀'s gap). DD-PBE0's and HISS's differed from the RPA's by 2 and 5% of it (root mean squares), though their gaps are 17% wider. Those tests were made before starts that rearrange the film were added at −1. With about twice the starts, that form's energy then stayed within 0.05 eV at 11 of 16 sites, fell at two, by up to 0.7 eV (about half of r²SCAN's gap), and rose at three, by up to 0.5. In cells eight times as large, 20 forms with two electrons trapped beside one H were relaxed again too. Five of the nine whose filled level lay over r²SCAN's conduction edge or within 0.3 eV of it gave them to the band, but none of 11 deeper ones. With their electrons kept, their levels moved by 0.05 eV (root mean square; 3% of r²SCAN's gap). ", "lab_check": "We found no measured thermodynamic level or formation energy of this defect in an amorphous film, so those and their trends with composition are unchecked. In crystalline ZnO, r²SCAN makes H on an O site a shallow donor, as is observed. Five of hydrogen's harmonic wavenumbers in crystalline ZnO and In₂O₃ were 5.3% from measured ones in r²SCAN (root mean square, with the stretches' anharmonicity taken out), which just misses our bar of 5%. This defect's two were 8% low and 5% high. HSE06's gap of amorphous InGaZnO₄ is 21% under measured ones, and DD-PBE0's and HISS's are 8 to 9% over.", "cell": {"atoms": "In48 Ga24 O108", "side_Å": 13.25, "film's_density_g/cm³": 6.44}, "site": "cell 1, site 134 (In3Ga), an O that was chosen at random, apart from its cell's others", "that_O_in_the_perfect_film": {"its_metals_(and_how_many_O_each_has)": "Ga at 1.90 Å (5 O), In at 2.14 Å (6 O), In at 2.20 Å (6 O), In at 2.43 Å (6 O)", "Bader_charge_e": -1.32, "electron's_potential_energy_over_the_mean_at_O_eV": 0.1, "atoms_within_3.5_Å_xyz": "O 0.00 0.00 0.00; Ga -0.86 0.97 1.39; In -1.69 -0.66 -1.14; In 1.37 0.29 -1.69; In 1.72 -0.74 1.54; O 1.05 1.26 2.03; O -2.61 0.07 0.67; O 0.22 -1.48 -2.29; O 2.70 -0.54 -0.30; O -0.89 2.75 0.72; O -1.80 -2.42 0.15; O -2.01 1.34 -1.96; O 1.82 2.38 -1.24; O 0.38 -1.17 3.10; In 2.12 2.48 0.80; Ga -1.70 2.83 -0.92"}, "cell's_gap_eV": {"r²SCAN": 1.44, "HSE06": 2.44, "DD-PBE0": 3.22, "HISS": 3.4, "HSE06, relaxed": 2.55}, "calculated_static_permittivity_in_the_correction": 14.8, "charges": [{"charge": "+1", "starting_structures": "28", "hydrogen_is": "H on metal", "hydrogen": [{"nearest_O_Å": 2.518, "its_metals": "In at 1.94 Å (5 O), In at 1.94 Å (5 O)", "Bader_charge_e": -0.49}], "from_the_chosen_site_Å": 0.83, "film's_change": {"furthest_move": "O by 0.96 Å", "move_over_0.5_Å": "4 O", "bonds_broken": "2 In–O", "bonds_made": "1 In–O"}, "atoms_within_3.5_Å_xyz": "H 0.00 0.00 0.00; In 1.53 -0.20 -1.17; In -1.52 -1.08 -0.55; Ga -0.94 0.61 2.14; O 0.94 0.51 2.28; O 0.33 -1.99 -1.64; O -2.07 0.89 -1.39; O -2.42 -0.22 1.28; O 1.97 1.92 -0.66; O -0.86 2.33 1.36; Ga -1.64 2.33 -0.31; O 2.68 -1.07 0.37; O -1.28 -2.45 1.15; O 0.43 0.45 -2.98; In 2.15 1.95 1.40; In 1.89 -1.39 2.29", "H's_wavenumbers_cm⁻¹": [1301, 1114, 686], "formation_energy_eV": {"r²SCAN": 2.78, "HSE06": 2.71, "DD-PBE0": 3.06, "HISS": 3.37, "HSE06, relaxed": 2.79}, "of_which_the_images'_correction_in_r²SCAN_eV": 0.07, "to_add_for_a_free_energy_eV": {"for its O, against 0.2 bar of O₂": {"100 °C": -0.39}, "for its H, against 0.05 bar of H₂": {"100 °C": 0.31}, "note": "Those two gases can't be in equilibrium together. In H₂, water sets a far lower potential for O, which wasn't calculated."}}, {"charge": "0", "starting_structures": "10, of which 9 gave electrons to the conduction band and 1 trapped their charge elsewhere in the film", "no_form": "r²SCAN found none here, and the hybrids weren't tried."}, {"charge": "−1", "starting_structures": "114, of which 78 gave electrons to the conduction band, 2 trapped their charge elsewhere in the film and 3 went to another place or bonding", "hydrogen_is": "H on metal", "hydrogen": [{"nearest_O_Å": 2.447, "its_metals": "In at 1.88 Å (5 O), In at 1.90 Å (5 O)", "Bader_charge_e": -0.47}], "trapped_electrons": {"of_the_highest_filled_level": "In with 4 O has 22% (and gains 0.68 e), In with 4 O has 16% (and gains 0.41 e)", "closest_of_those_metals": "In–In at 2.87 Å, against 3.34 in the perfect film"}, "from_the_chosen_site_Å": 0.89, "film's_change": {"furthest_move": "O by 2.06 Å", "move_over_0.5_Å": "3 O", "bonds_broken": "1 In–O", "bonds_made": "2 In–O"}, "atoms_within_3.5_Å_xyz": "H 0.00 0.00 0.00; In -1.48 -1.04 -0.51; In 1.61 -0.12 -1.00; Ga -0.84 0.57 2.16; O 1.05 0.47 2.16; O 0.43 -1.97 -1.59; O -2.07 0.94 -1.38; O -2.32 -0.34 1.35; O -0.88 2.25 1.37; Ga -1.59 2.35 -0.27; O 2.08 1.97 -0.49; O 0.51 0.50 -2.83; O 2.72 -1.24 0.38; O -1.34 -2.67 0.98; In 2.05 -1.34 2.34", "H's_wavenumbers_cm⁻¹": [1455, 1161, 644], "trapped_electrons'_Kohn–Sham_level_eV": {"r²SCAN": -0.55, "HSE06": -1.14, "DD-PBE0": -1.87, "HISS": -1.71, "HSE06, relaxed": -1.16}, "formation_energy_eV": {"r²SCAN": 4.42, "HSE06": 4.0, "DD-PBE0": 3.67, "HISS": 3.92, "HSE06, relaxed": 3.97}, "of_which_the_images'_correction_in_r²SCAN_eV": 0.07, "to_add_for_a_free_energy_eV": {"for its O, against 0.2 bar of O₂": {"100 °C": -0.39}, "for its H, against 0.05 bar of H₂": {"100 °C": 0.32}, "note": "Those two gases can't be in equilibrium together. In H₂, water sets a far lower potential for O, which wasn't calculated."}}], "level_(+1/−1)_from_the_conduction_edge_eV": {"r²SCAN": 0.82, "HSE06": 0.64, "DD-PBE0": 0.3, "HISS": 0.28, "HSE06, relaxed": 0.59}, "stable_charge_at_the_conduction_edge,_before_any_hop": {"r²SCAN": "+1", "HSE06": "+1", "DD-PBE0": "+1", "HISS": "+1", "HSE06, relaxed": "+1"}, "those_methods_agree_on_it": true, "note_on_the_runs": "A run of rough relaxations has up to four, with the time of all and the steps of the longest.", "run_times": ["rough r²SCAN relaxations of a search, in our DFT code, 20 runs (180 atoms): 65 to 740 s each on 8 vCPUs (AMD EPYC).", "relaxations with a learned potential, and not DFT, 2 runs (180 atoms): 3 to 11 s each on one shared H100.", "rough r²SCAN relaxations of a search, in our DFT code, 48 runs (180 atoms): 86 to 4,301 s each on 4 vCPUs (AMD EPYC, AMD EPYC 9755, Intel Xeon).", "r²SCAN relaxation and single point, in our DFT code, 3 runs (180 atoms): 291 to 387 s each on 8 vCPUs (AMD EPYC, AMD EPYC 9755).", "single points in HSE06, DD-PBE0, HISS, with the search for lower states, in our DFT code, 2 runs (180 atoms): 56 to 68 s each on one H100.", "HSE06 relaxation and single point, in our DFT code, 2 runs (180 atoms): 28 to 54 s each on one H100.", "single points in HSE06, DD-PBE0, HISS, with the search for lower states, in our DFT code, 2 runs (180 atoms): 44 to 48 s each on one H200.", "HSE06 relaxation and single point, in our DFT code, 2 runs (180 atoms): 20 to 24 s each on one H200.", "r²SCAN force constants by finite differences, in our DFT code, 3 runs (180 atoms): 180 to 306 s each on 8 vCPUs (AMD EPYC, AMD EPYC 9755).", "the molecule O₂ in each method, in our DFT code (2 atoms): 82 s on one H200.", "the molecule H₂ in each method, in our DFT code (2 atoms): 61 s on one H200.", "rough r²SCAN relaxations of a search, in our DFT code (180 atoms): 18 s on one H200.", "r²SCAN relaxation and single point, in our DFT code (180 atoms): 16 s on one H200.", "single points in r²SCAN, HSE06, DD-PBE0, HISS, with the search for lower states, in our DFT code (180 atoms): 141 s on one H200.", "single points in HSE06, with the search for lower states, in our DFT code (180 atoms): 38 s on one H200."]}